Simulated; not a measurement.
{"formula": "La3Te4", "space_group": "I-43d", "property": "electron–phonon coupling and superconductivity", "method": {"name": "Harmonic phonons and their coupling to the electrons by linear response in r²SCAN, without spin–orbit coupling, and then the isotropic Eliashberg equations, with an assumed μ* of 0.13, the conventional value (arXiv:cond-mat/9604124), which we take at the phonons' root mean square energy", "program": "dft", "known_error": "In our tests on 39 superconductors it gave 0.3 to 5.5 times the measured transition temperature, and typically 1.3 times, on 20 its λ was typically 1.5 times the value inferred from experiment, and a few metals that hardly superconduct, or don't, got transitions of up to 12 K."}, "notes": ["The mesh of phonons stands for a supercell 17 Å wide. The electrons' smearing of 0.4 eV, with which the phonons were calculated, can hide a weak charge-density wave. For the sums over the Fermi surface, the phonons and their coupling were interpolated onto a much denser mesh.", "Spin fluctuations are left out, and if they are strong here they would lower the transition, or remove it.", "Our own script gets the gap at 0 K, which is Δ and not 2Δ, from the isotropic transition by Mitrović's fit, the coherence length from that gap, and the penetration depth from λ and the plasma energy, as means over directions for a crystal without defects."], "caution": "Some of these results are doubtful; see the notes after them.", "values": {"electron_phonon_coupling_lambda": 0.9, "lambda_by_the_element_that_moves": {"La": 0.47, "Te": 0.43}, "three_lowest_branches_share_of_lambda_percent": 11, "most_strongly_coupled_share_of_the_zone_that_gives_half_of_lambda_percent": 44, "superconducting_temperature_K": 4.7, "superconducting_temperature_at_other_mu_star_K": {"0.10": 5.7, "0.16": 3.7}, "superconducting_temperature_anisotropic_K": 4.9, "superconducting_temperature_by_mcmillans_formula_K": 4.8, "superconducting_temperature_by_allen_and_dynes_formula_K": 5.0, "superconducting_gap_meV": 0.76, "gap_spread_percent": 21, "london_penetration_depth_nm": 130, "coherence_length_nm": 32, "sommerfeld_coefficient_with_phonon_enhancement_mJ_per_K2_per_mol_of_formula_units": 32, "states_of_both_spins_at_fermi_level_per_eV_per_atom": 1.03, "plasma_energy_eV": 2.0, "root_mean_square_fermi_speed_1e6_m_per_s": 0.22, "coupling_weighted_logarithmic_mean_phonon_energy_meV": 8.4, "coupling_weighted_root_mean_square_phonon_energy_meV": 9.5, "lambda_times_mean_square_phonon_energy_meV2": 80, "phonon_energy_below_which_half_of_lambda_lies_meV": 7.9, "highest_phonon_energy_meV": 16}, "measured": ["Measured: superconducting temperature 5.3 K (Th3P4 type)."], "structure": {"cell": {"a": 9.657}, "sites": [["La", "12a", 0.375, 0, 0.25], ["Te", "16c", 0.0755, 0.0755, 0.0755]], "relaxed_in": "r²SCAN+rVV10", "starting_structure": "a measured one from the Crystallography Open Database"}, "ground_state": {"method": "r²SCAN+rVV10", "program": "dft", "energy_above_hull_meV_per_atom": 1, "magnetic_order": "none"}, "notes_on_the_results": {"notes": ["The values aren't for the structure given, but for the one to which it relaxes again in r²SCAN without dispersion forces, where its volume is 1.8% larger.", "The density of states is averaged over much less than 0.1 eV, and a mean over that range differs from it.", "The anisotropic transition temperature is from equations that let the gap vary over the Fermi surface, and follow the density of states away from the Fermi level. At a quarter of that temperature, the middle 90% of the states at the Fermi level have gaps of 0.70 to 0.86 meV, a spread of 21% of their mean.", "With an eighth of the points on the mesh for the Fermi surface, λ comes out within 1%, and the transition within 0.1 K. The full mesh's density of states is within 3% of the converged one. The phonons' own mesh wasn't refined."]}, "run_times": {"this_property": ["r²SCAN single point, 2 runs (14 atoms): 12 s (3×3×3 k-mesh) and 36 s (6×6×6 k-mesh) on 4 vCPUs (AMD EPYC).", "r²SCAN relaxation (14 atoms, 5×5×5 k-mesh, 5 steps): 16 s on 16 vCPUs (AMD EPYC).", "r²SCAN DFPT electron–phonon coupling with its ground state, Boltzmann resistivity and Eliashberg equations (14 atoms, 4×4×4 k-mesh, 2×2×2 q-mesh, 10×10×10 fine k- and q-mesh): 21 min on 60 vCPUs (Intel Xeon).", "Together these used 21 vCPU-hours."]}}